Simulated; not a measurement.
{"formula": "Sr3(PO4)2", "space_group": "R-3m", "property": "relaxed structure and ground state", "method": {"name": "HSEsol", "program": "dft", "in_general": "The crystal is relaxed with density functional theory in a plane-wave PAW code, using HSEsol, a hybrid of PBEsol with a quarter of exact exchange at short range, with spin. DFT starts from a learned potential's guess (PET-MAD or PET-OMat) where that lies near the starting structure, and from the starting structure too where the guess goes far. A few collinear magnetic orders are tried wherever a moment survives, and the relaxation keeps the starting symmetry unless such an order lowers it. All this is at 0 K, for perfectly ordered crystals, without zero-point energy, spin–orbit coupling, a Hubbard U or long-range dispersion forces. Here r²SCAN relaxes each crystal first and searches its magnetic orders. HSEsol then relaxes it again on a coarser k-mesh, and its energy is corrected to the usual mesh by the change that r²SCAN shows between the two. In HSE06, where we tested it, that leaves an error of about 2 meV per atom in an insulator, and up to 20 in a metal. Where both functionals give a crystal no moments and a gap of over 0.15 eV, and r²SCAN shows that the coarser mesh displaces its structure, that is corrected in the same way.", "caveats": ["HSEsol keeps HSE06's screening length, which HSE06's authors chose partly by its agreement with 13 solids' measured band gaps, and this crystal may have been among them."]}, "structure": {"cell": {"a": 5.343, "c": 19.61}, "sites": [["Sr", "3a", 0, 0, 0], ["Sr", "6c", 0, 0, 0.2063], ["P", "6c", 0, 0, 0.4067], ["O", "6c", 0, 0, 0.329], ["O", "18h", 0.1565, 0.8435, 0.5667]], "relaxed_in": "HSEsol", "starting_structure": "a measured one from the Crystallography Open Database", "before_relaxation": {"space_group": "R-3m", "cell": {"a": 5.388, "c": 19.786}, "sites": [["Sr", "3a", 0, 0, 0], ["Sr", "6c", 0, 0, 0.2067], ["P", "6c", 0, 0, 0.4065], ["O", "6c", 0, 0, 0.3284], ["O", "18h", 0.1562, 0.8438, 0.5669]]}}, "values": {"volume_Å3_per_atom": 12.43, "density_g_per_cm3": 4.65, "formation_energy_eV_per_atom": -3.114, "band_gap_eV": 7.5, "least_direct_gap_eV": 7.66, "magnetic_order": "none"}, "measured": ["Measured at 300 K: a = 5.388 Å and c = 19.786 Å (Ji et al., The Journal of Physical Chemistry C, 2015; COD 1529463). The relaxed volume is 2.5% smaller. In the measured cell, the relaxed fractional coordinates put every atom within 0.02 Å of its measured place."], "notes_on_the_results": {"notes": ["Relaxed Sr₃(PO₄)₂: space group R-3m, 13 atoms in the primitive cell, 12.43 Å³ per atom, 4.65 g/cm³", "Neighbours: Sr1 has 12 O (6 at 2.55 and 6 at 3.09 Å). Sr2 has 10 O (1 at 2.41, 3 at 2.65 and 6 at 2.73 Å). P has 4 O (1 at 1.52 and 3 at 1.54 Å). O1 has 1 P at 1.52 Å and 4 Sr (1 at 2.41 and 3 at 3.09 Å). O2 has 1 P at 1.54 Å and 4 Sr (1 at 2.55, 1 at 2.65 and 2 at 2.73 Å). The shortest Sr–P distance is 3.26 Å and Sr–Sr 3.45 Å.", "Formation energy: −3.114 eV per atom, from fcc Sr (space group Fm-3m, ferromagnetic in the lowest state that our search found in HSEsol, unlike the real metal), black P (space group Cmce; measured enthalpies usually start from red P or else from white P, which lies higher) and O₂ molecules.", "Magnetism: no moments.", "r²SCAN had relaxed the crystal to 12.79 Å³ per atom.", "Band gap (HSEsol): 7.50 eV, indirect, from the zone-boundary point k = (0, 0, 1.5) to Γ. The least direct gap is 7.66 eV, at Γ. On this structure r²SCAN's gap is 6.66 eV, and its least direct gap is 6.72 eV. Here k is in the reciprocal axes of the conventional cell."]}, "run_times": {"this_calculation": ["r²SCAN single point, 4 runs (13 atoms): from 4 s (25 k-points) to 10 s (108 k-points, spin-polarised) on 4 vCPUs (AMD EPYC), summing to 30 s.", "r²SCAN relaxation (13 atoms, 108 k-points, 5 steps): 10 s on 4 vCPUs (AMD EPYC).", "HSEsol relaxation (13 atoms, 25 k-points, 6 steps): 89 s on 16 vCPUs (Intel Xeon).", "r²SCAN single point with band energies, 4 runs (13 atoms, 108 k-points): from 6 s (bands at 20 k-points) to 8 s (bands at 51 k-points) on 4 vCPUs (AMD EPYC), summing to 26 s.", "HSEsol single point with band energies (13 atoms, 36 k-points, bands at 3 k-points): 17 s on 16 vCPUs (Intel Xeon).", "Together these used 33 vCPU-minutes."]}}